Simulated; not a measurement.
{"property": "binding energies and charge levels of a defect pair", "host": "wurtzite ZnO", "formula": "ZnO", "space_group": "P6_3mc", "defect": "N on a site of O next to an interstitial Li", "symbol": "N_O–Li_i", "method": "The defects' values and the gaps are calculated by DFT, and not measured. The main ones are the hybrid HSE06's, with PBE0's and r²SCAN's beside them where those were obtained. The program is the DFT code, a plane-wave PAW code, at 420 eV, with one mean-value k-point in each supercell. In every functional the cell is held at r²SCAN's lattice, and the host's sites and the distances between them are r²SCAN's. At each charge r²SCAN relaxed many starts in the small cell (sites, bonds made or broken, spins and random moves), and the best of those in the main cell. HSE06 then relaxed the best few at the charges that might be stable, with further starts where a carrier might settle on one atom. PBE0, whose gap is wider, relaxed HSE06's lowest states again. Charged cells have Kumagai and Oba's correction (Phys. Rev. B 89, 195205), by our own code, with the static permittivity. Band edges are the perfect crystal's in the same functional, a hybrid's from a coarse mesh plus r²SCAN's change to a fine one, and they aren't shifted to the measured gap. As a check of the size, r²SCAN's lowest structures were relaxed again in the large cell. There is no spin–orbit coupling, dispersion term or vibrational energy. Each run's spin is collinear and fixed. Open shells with no net spin were tried only on dangling bonds in a covalent crystal, or where some moments had turned over by themselves. Holes on separate anions were mostly tried only with parallel spins, so their net spin is undecided.", "known_error": "Against 60 measured levels of pairs, most of them in Si and none a deep one in an oxide, this method's HSE06 missed by 0.09 eV on average and by at most 0.42, so close levels or spins may be in the wrong order, and 14 of the 60 came out metastable or at or beyond a band's edge. Against 18 measured binding energies HSE06 missed by 0.21 eV on average and by at most 0.74, nearly always binding too strongly. Other functionals' values weren't checked against measurements. Levels in wide-gap oxides and nitrides are probably less sure, since they move with the share of exact exchange. The large cell moved about 95% of r²SCAN's levels and bindings by 0.09 eV or less, though it tends to move a layered host's further. Searching 61 defects again, with three times the random moves, found a lower state in HSE06 for 5 of them, by 0.2 to 0.5 eV, and at 7 of 183 stable charges.", "definitions": "The two parts are nearest neighbours of their kinds of site, and an interstitial lies beside its partner or on an atom beside it. A binding energy is the separate parts' energy less the pair's, so it's positive where they attract. At a fixed charge the parts share it in the cheapest way that their counted states allow, which may leave a hole (h⁺) or an electron (e⁻) to the crystal. At a given Fermi level each has its own stable charge, and electrons come and go at that level. A neutral defect is the lowest of its neutral state and its charged ones with their carriers given to the crystal, at the band's edge or self-trapped. Each charge has the lowest sites, shape and spin that were found for it, so a level may join states on unlike sites. Levels are thermodynamic. Stable charges, structures and unlabelled values are HSE06's. A level at or just beyond an edge is of a localised state, and may lie inside the real gap, above all where HSE06's is too narrow. Another functional's values are for the same charges, from its own valence band, and may lie outside its own gap. They're left out where no such state was obtained in it, or its lowest isn't counted. A state isn't counted if a carrier has over 30% of its weight spread on the far half of the atoms, so shallow, hydrogen-like levels are missing, and such a donor or acceptor shows as charged across the gap. Nor is one in which the host breaks down at an extreme charge, by joining its anions with more holes than the parts bring or by further atoms leaving their sites, though most that have a milder charge's shape do count, as do most pairs with v_O at +2. Such states weren't searched in full. A state's energy is its cell's less the perfect cell's, with its electrons exchanged at the valence band's top and no reservoir for its atoms. Its nearest atoms are in Å from its middle. An atom's moment is the spin in its share of the cell, which can be a neighbour's dangling bond's. A small v is a vacancy.", "notes_with_values_in_HSE06_unless_they_name_another_method": ["Some of these results are doubtful; see the notes after them."], "band_gap_eV": {"HSE06": 2.53, "PBE0": 3.21, "r2SCAN": 1.24}, "binding_energies": {"at_fixed_charge": [{"reaction": "N_O(+3) + Li_i(+1) → N_O–Li_i(+4)", "binding_eV": {"HSE06": -1.14, "PBE0": -1.14, "r2SCAN": -0.98, "r2SCAN_in_the_large_cell": -1.0}}, {"reaction": "N_O(0) + Li_i(+1) → N_O–Li_i(+1)", "binding_eV": {"HSE06": 0.11, "PBE0": 0.11, "r2SCAN": 0.1, "r2SCAN_in_the_large_cell": 0.08}}, {"reaction": "N_O(-1) + Li_i(+1) → N_O–Li_i(0)", "binding_eV": {"HSE06": 0.7, "PBE0": 0.7, "r2SCAN": 0.64, "r2SCAN_in_the_large_cell": 0.63}}], "by_fermi_level_in_HSE06": [{"fermi_level": "the valence band's top", "reaction": "N_O(+3) + Li_i(+1) → N_O–Li_i(+4)", "binding_eV": {"HSE06": -1.14}}, {"fermi_level": "mid-gap", "reaction": "N_O(0) + Li_i(+1) + e⁻ → N_O–Li_i(0)", "binding_eV": {"HSE06": 0.58}}, {"fermi_level": "the conduction band's bottom", "reaction": "N_O(-1) + Li_i(+1) → N_O–Li_i(0)", "binding_eV": {"HSE06": 0.7}}], "between_neutral_defects_in_HSE06": {"binding_eV": {"HSE06": 1.84}, "with_their_carriers_in_the_crystal": ["Li_i(+1)"]}}, "stable_charges_in_HSE06": [4, 1, 0], "charge_transition_levels": [{"transition": "(+4/+1)", "above_valence_band_eV": {"HSE06": 0.07, "PBE0": 0.44, "r2SCAN": -0.91, "r2SCAN_in_the_large_cell": -0.92}, "below_conduction_band_in_HSE06_eV": 2.46}, {"transition": "(+1/0)", "above_valence_band_eV": {"HSE06": 0.8, "PBE0": 1.17, "r2SCAN": 0.1, "r2SCAN_in_the_large_cell": 0.09}, "below_conduction_band_in_HSE06_eV": 1.73}], "levels_of_metastable_charges_between": [{"transition": "(+4/+3)", "above_valence_band_eV": {"HSE06": 0.29}, "below_conduction_band_in_HSE06_eV": 2.24}, {"transition": "(+3/+2)", "above_valence_band_eV": {"HSE06": 0.02}, "below_conduction_band_in_HSE06_eV": 2.51}], "parts_alone": {"N_O": {"stable_charges_in_HSE06": [3, 0, -1], "charge_transition_levels": [{"transition": "(+3/0)", "above_valence_band_eV": {"HSE06": 0.49, "PBE0": 0.86, "r2SCAN": -0.55, "r2SCAN_in_the_large_cell": -0.56}, "below_conduction_band_in_HSE06_eV": 2.04}, {"transition": "(0/-1)", "above_valence_band_eV": {"HSE06": 1.39, "PBE0": 1.76, "r2SCAN": 0.65, "r2SCAN_in_the_large_cell": 0.64}, "below_conduction_band_in_HSE06_eV": 1.14}], "levels_of_metastable_charges_between": [{"transition": "(+3/+2)", "above_valence_band_eV": {"HSE06": 0.79, "PBE0": 1.16}, "below_conduction_band_in_HSE06_eV": 1.74}, {"transition": "(+2/+1)", "above_valence_band_eV": {"HSE06": 0.33, "PBE0": 0.7}, "below_conduction_band_in_HSE06_eV": 2.2}, {"transition": "(+1/0)", "above_valence_band_eV": {"HSE06": 0.35, "PBE0": 0.72, "r2SCAN": -0.1, "r2SCAN_in_the_large_cell": -0.1}, "below_conduction_band_in_HSE06_eV": 2.18}]}, "Li_i": {"stable_charges_in_HSE06": [1], "charge_transition_levels": []}}, "states": [{"method": "HSE06", "charge": 6, "stable_for_fermi_levels_eV": null, "net_spin_μB": 0, "structure": "One O lies between the sites, with 1 N at 1.24 Å, 1 O at 2.09 Å and 2 Zn at 2.19 to 2.37 Å. One N lies between the sites, with 2 O at 1.24 Å and 1 Zn at 2.14 Å. One Li lies between the sites, with 5 O at 1.95 to 2.34 Å and 5 Zn at 2.27 to 2.62 Å. A 4-fold site of O is empty, 1.57 Å from the O, 2.56 Å from the N and 4.18 Å from the Li. A 4-fold site of O is empty, 1.69 Å from the O, 1.72 Å from the N and 2.25 Å from the Li. The two empty sites are 3.21 Å apart. Of the host's other atoms, these have drawn together: O–Zn from 3.23 to 2.13 Å, Zn–O from 3.23 to 2.19 Å, Zn–Zn from 3.21 to 2.68 Å and Zn–O from 3.23 to 2.20 Å. Of the host's other atoms, these have drawn apart: O–Zn from 1.98 to 2.89 Å, Zn–O from 1.98 to 2.83 Å and O–Zn from 1.97 to 2.66 Å.", "energy_eV": {"HSE06": -20.829}, "of_which_Kumagai_Oba_correction_eV": 6.034}, {"method": "HSE06", "charge": 5, "stable_for_fermi_levels_eV": null, "net_spin_μB": 1, "structure": "One O lies between the sites, with 1 N at 1.33 Å, 1 Li at 1.93 Å, 2 Zn at 2.06 to 2.34 Å and 1 O at 2.19 Å. One N lies between the sites, with 2 O at 1.33 to 1.34 Å and 1 Zn at 2.03 Å. One Li lies between the sites, with 4 O at 1.92 to 2.28 Å and 4 Zn at 2.34 to 2.71 Å. A 4-fold site of O is empty, 1.91 Å from the O, 1.73 Å from the N and 2.56 Å from the Li. A 4-fold site of O is empty, 1.36 Å from the O, 2.55 Å from the N and 2.22 Å from the Li. The two empty sites are 3.21 Å apart. Of the host's other atoms, these have drawn together: Zn–O from 3.23 to 2.20 Å. Of the host's other atoms, these have drawn apart: Zn–O from 1.98 to 2.80 Å. Its largest moments, in μB, are 0.65 on N, 0.17 on O and 0.13 on O.", "energy_eV": {"HSE06": -21.414}, "of_which_Kumagai_Oba_correction_eV": 4.315}, {"method": "HSE06", "charge": 4, "stable_for_fermi_levels_eV": [0.0, 0.07], "net_spin_μB": 2, "structure": "One Li lies between the sites, with 3 O at 1.88 to 1.89 Å and 6 Zn at 2.39 to 2.55 Å. One N lies between the sites, with 1 O at 1.26 Å and 2 Zn at 2.05 to 2.28 Å. A 4-fold site of O is empty, 2.68 Å from the Li and 1.70 Å from the N. Those two atoms are 4.37 Å apart. Of the host's other atoms, these have drawn apart: O–Zn from 1.97 to 2.58 Å and O–Zn from 1.98 to 2.75 Å. Its largest moments, in μB, are 1.22 on N and 0.53 on O.", "energy_eV": {"HSE06": -21.997}, "of_which_Kumagai_Oba_correction_eV": 2.835, "nearest_atoms": ["Li 0.00 1.62 1.69", "N 0.00 -1.35 -1.51", "O 0.00 -2.23 -2.40", "O 0.00 3.37 2.39", "O 1.52 0.72 2.36", "O -1.52 0.72 2.36", "Zn 0.00 0.34 -2.67", "Zn 0.00 -2.51 0.46", "Zn 0.00 3.63 0.39", "Zn 1.69 2.61 3.19", "Zn -1.69 2.61 3.19", "Zn 0.00 -0.41 3.11", "Zn -2.13 0.85 0.53", "Zn 2.13 0.85 0.53", "O 1.57 2.53 -0.16", "O -1.57 2.53 -0.16"], "next_state_found": {"method": "HSE06", "higher_by_eV": {"HSE06": 0.08}, "net_spin_μB": 2, "structure": "One O lies between the sites, with 1 N at 1.25 Å, 1 Li at 2.00 Å and 1 Zn at 2.10 Å. One Li lies between the sites, with 4 O at 1.89 to 2.00 Å and 6 Zn at 2.46 to 2.69 Å. One N lies on a 4-fold site of O, with 1 O at 1.25 Å and 2 Zn at 2.23 to 2.30 Å. A 4-fold site of O is empty, 1.90 Å from the O, 2.66 Å from the Li and 3.12 Å from the N. Of the host's other atoms, these have drawn together: Zn–Zn from 3.21 to 2.61 Å. Its largest moments, in μB, are 1.16 on N and 0.58 on O."}}, {"method": "HSE06", "charge": 3, "stable_for_fermi_levels_eV": null, "net_spin_μB": 1, "structure": "One O lies between the sites, with 1 N at 1.37 Å, 3 Zn at 2.16 to 2.29 Å, 1 Li at 2.17 Å and 1 O at 2.75 Å. One Li lies between the sites, with 4 O at 1.89 to 2.17 Å, 1 N at 2.14 Å and 6 Zn at 2.42 to 2.57 Å. One N lies 0.98 Å from a 4-fold site of O, with 1 O at 1.37 Å, 3 Zn at 1.97 to 2.29 Å and 1 Li at 2.14 Å. A 4-fold site of O is empty, 1.03 Å from the O, 2.62 Å from the Li and 2.33 Å from the N. Its largest moments, in μB, are 0.56 on N and 0.28 on O.", "energy_eV": {"HSE06": -21.705}, "of_which_Kumagai_Oba_correction_eV": 1.67}, {"method": "HSE06", "charge": 2, "stable_for_fermi_levels_eV": null, "net_spin_μB": 2, "structure": "One N lies on a 4-fold site of O, with 4 Zn at 2.02 to 2.32 Å and 1 Li at 2.54 Å. One Li lies between the sites, with 3 O at 1.88 to 1.91 Å and 6 Zn at 2.39 to 2.47 Å. Those two atoms are 2.54 Å apart. Its largest moments, in μB, are 1.45 on N.", "energy_eV": {"HSE06": -21.685}, "of_which_Kumagai_Oba_correction_eV": 0.787}, {"method": "HSE06", "charge": 1, "stable_for_fermi_levels_eV": [0.07, 0.8], "net_spin_μB": 1, "structure": "One N lies on a 4-fold site of O, with 4 Zn at 1.96 to 2.18 Å and 1 Li at 2.45 Å. One Li lies between the sites, with 3 O at 1.92 to 1.94 Å, 6 Zn at 2.38 to 2.48 Å and 1 N at 2.45 Å. Those two atoms are 2.45 Å apart. Its largest moments, in μB, are 0.73 on N.", "energy_eV": {"HSE06": -21.776}, "of_which_Kumagai_Oba_correction_eV": 0.218, "nearest_atoms": ["N 0.77 0.45 -0.85", "Li -0.77 -0.45 0.85", "O -0.80 1.33 1.59", "O 0.75 -1.36 1.60", "O -2.32 -1.34 1.58", "Zn 0.94 -1.47 -0.46", "Zn -0.81 1.55 -0.47", "Zn 2.44 1.41 -0.39", "Zn 0.85 0.50 -3.02", "Zn -2.52 -1.45 -0.45", "Zn 0.91 0.53 2.34", "Zn -0.79 -2.43 2.34", "Zn -2.49 0.53 2.34", "O -0.81 -2.32 -0.93", "O -2.42 0.47 -0.94"], "next_state_found": {"method": "HSE06", "higher_by_eV": {"HSE06": 0.07}, "net_spin_μB": 1, "structure": "One Li lies between the sites, with 2 O at 1.90 Å, 1 N at 1.99 Å and 6 Zn at 2.40 to 2.48 Å. One N lies on a 4-fold site of O, with 4 Zn at 1.98 to 2.23 Å and 1 Li at 1.99 Å. Those two atoms are 1.99 Å apart. Its largest moments, in μB, are 0.71 on N."}}, {"method": "HSE06", "charge": 0, "stable_for_fermi_levels_eV": [0.8, 2.53], "net_spin_μB": 0, "structure": "One Li lies between the sites, with 2 O at 1.90 Å, 1 N at 1.92 Å and 6 Zn at 2.39 to 2.42 Å. One N lies on a 4-fold site of O, with 1 Li at 1.92 Å and 4 Zn at 1.94 to 1.96 Å. Those two atoms are 1.92 Å apart.", "energy_eV": {"HSE06": -20.976}, "of_which_Kumagai_Oba_correction_eV": 0, "nearest_atoms": ["Li 0.00 0.91 -0.31", "N 0.00 -0.91 0.31", "O -1.55 1.81 0.30", "O 1.55 1.81 0.30", "Zn 0.00 -2.75 0.93", "Zn -1.65 -0.18 1.04", "Zn 1.65 -0.18 1.04", "Zn 0.00 -1.11 -1.63", "Zn 0.00 2.87 1.05", "Zn -1.72 1.86 -1.73", "Zn 1.72 1.86 -1.73", "O 0.00 2.72 -2.23", "O -1.61 -0.03 -2.27", "O 1.61 -0.03 -2.27"], "next_state_found": {"method": "HSE06", "higher_by_eV": {"HSE06": 0.09}, "net_spin_μB": 0, "structure": "One N lies on a 4-fold site of O, with 4 Zn at 1.91 to 1.94 Å and 1 Li at 2.40 Å. One Li lies between the sites, with 3 O at 1.94 to 2.01 Å, 6 Zn at 2.34 to 2.52 Å and 1 N at 2.40 Å. Those two atoms are 2.40 Å apart."}}], "search": {"charges_tried": [-2, -1, 0, 1, 2, 3, 4, 5, 6], "r2SCAN_relaxations_in_the_small_cell": 502, "r2SCAN_relaxations_in_the_main_cell": 63, "HSE06_relaxations": 32}, "host_crystal": {"lattice": "relaxed in r²SCAN", "primitive_cell_Å": ["3.2351 0.0000 0.0000", "-1.6176 2.8017 0.0000", "0.0000 0.0000 5.2112"], "atoms_Å": ["Zn 0.0000 1.8678 5.2096", "Zn 1.6176 0.9339 2.6040", "O 0.0000 1.8678 1.9767", "O 1.6176 0.9339 4.5823"], "static_permittivity_in_r2SCAN_xx_yy_zz": [8.8, 8.8, 9.7], "supercells": {"small": {"atoms": 72, "nearest_image_Å": 10}, "main": {"atoms": 140, "nearest_image_Å": 12.4, "matrix": [[2, 4, -1], [1, -3, -1], [-4, -3, -1]], "k_point": [0.23, -0.23, 0.25]}, "large": {"atoms": 280, "nearest_image_Å": 16}}}, "notes_on_the_results": {"notes_with_values_in_HSE06_unless_they_name_another_method": ["N_O–Li_i(+4) has a charge correction of 2.8 eV, so its energy is less sure.", "N_O–Li_i(+4) fits a point charge poorly, so its correction may be off by 0.2 eV, by a rough estimate.", "N_O(+3) has more of the host's atoms off their sites than at -1, so its further carriers may be held by the rearranged host as much as by the defect."]}, "run_times": ["search of many r²SCAN relaxations, four at a time, in the small cell, 12 runs (72 to 73 atoms): 316 to 1,900 s each on 16 vCPUs (AMD EPYC).", "r²SCAN relaxation, in the main cell, 64 runs: 40 to 543 s each on 8 vCPUs (AMD EPYC, Intel Xeon).", "HSE06 band edges, in the primitive cell (4 atoms): 8 s on 32 vCPUs (AMD EPYC).", "r²SCAN band edges, in the primitive cell, 2 runs (4 atoms): 5 to 10 s each on 32 vCPUs (AMD EPYC).", "HSE06 relaxation, in the main cell, 33 runs: 5 to 32 s each on one H100.", "r²SCAN relaxation, in the large cell: 57 s on 32 vCPUs (AMD EPYC).", "r²SCAN relaxation, in the large cell, 3 runs: 5 to 11 s each on one H100.", "PBE0 relaxation, in the main cell, 4 runs: 5 to 10 s each on one H100.", "PBE0 band edges, in the primitive cell (4 atoms): 7 s on 32 vCPUs (AMD EPYC)."]}